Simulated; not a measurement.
{"formula": "SiO2", "space_group": "C2/c", "property": "point defect", "of": {"defect": "interstitial Si"}, "method": {"name": "HSE06 supercell at one k-point, with the atoms held where r²SCAN left them after a search in PBEsol, and corrected for its size", "program": "VASP 6.6.1, with our DFT code for the band gap and the permittivities, and pydefect 0.10.1 for the correction"}, "notes": ["Charges from +4 to −2 were calculated, in a supercell of 96 atoms whose images lie 11.3 Å apart. There, at one mean-value k-point, away from Γ, VASP relaxed 30 defect structures with PBEsol, and then, with r²SCAN, the best at each charge that the defect held. A relaxation stops, often at its first step in the second functional, once it is predicted to gain under 4 meV more in the first or 8 meV in the second, and that gain is counted. One that runs out of steps may have up to 50 meV left. The size correction (after Kumagai and Oba) uses a static permittivity of 5.0 to 5.2 by axis.", "Each charge's spin was chosen at a k-point that splits degenerate levels, and in PBEsol unless another came close there, so a higher one may be the true one. Only its likeliest places were calculated, so a lower one may have been missed. Only the nearest neighbours are listed, so longer bonds may be left out.", "The remaining notes are on the crystal's structure and ground state.", "The measured crystal that matches it was made under high pressure, and may be only metastable at normal pressure.", "A real form can lie above another if it is made at high pressure or temperature. DFT can also misrank two forms, as r²SCAN puts rutile above anatase, and hcp Co above bcc.", "The gap in r²SCAN is typically 20 to 30% too narrow, by our tests."], "caution": "Some of these results are doubtful; see the notes after them.", "values": {"host_band_gap_eV": 7.71, "stable_charges": [4, 3, 2, 1, 0, -1, -2], "transition_levels": [{"charges": "+4/+3", "above_valence_band_eV": 1.77, "below_conduction_band_eV": 5.93}, {"charges": "+3/+2", "above_valence_band_eV": 1.79, "below_conduction_band_eV": 5.92}, {"charges": "+2/+1", "above_valence_band_eV": 3.54, "below_conduction_band_eV": 4.16}, {"charges": "+1/0", "above_valence_band_eV": 4.1, "below_conduction_band_eV": 3.6}, {"charges": "0/-1", "above_valence_band_eV": 6.27, "below_conduction_band_eV": 1.44}, {"charges": "-1/-2", "above_valence_band_eV": 6.72, "below_conduction_band_eV": 0.99}]}, "structure": {"cell": {"a": 7.148, "b": 12.396, "c": 7.134, "beta": 119.56}, "sites": [["Si", "8f", 0.1822, 0.1415, 0.0725], ["Si", "8f", 0.216, 0.4081, 0.4588], ["O", "4c", 0.25, 0.25, 0], ["O", "4e", 0, 0.3659, 0.25], ["O", "8f", 0.0759, 0.1261, 0.5606], ["O", "8f", 0.209, 0.4617, 0.977], ["O", "8f", 0.2343, 0.3536, 0.6721]], "relaxed_in": "r²SCAN", "starting_structure": "a measured one from the Crystallography Open Database"}, "ground_state": {"method": "r²SCAN", "program": "our DFT code", "energy_above_hull_meV_per_atom": 14, "magnetic_order": "none"}, "notes_on_the_results": {"notes": ["VASP then ran HSE06 on seven of the defect's structures and on the perfect cell, with the atoms held. Those are the states that were stable in r²SCAN or might become so, and the hybrid hasn't tested any other charge. The valence-band top is the perfect cell's highest level, moved by r²SCAN's step from its k-point to the true top, and the gap of 7.7 eV is HSE06's by our DFT code.", "As the Fermi level rises through the gap, the defect's charge goes from +4 to +3, then +2, then +1, then 0, then −1, then −2. (+4/+3) lies 1.77 eV above the valence-band top and 5.93 eV below the conduction-band bottom. (+3/+2) lies 1.79 eV above the valence-band top and 5.92 eV below the conduction-band bottom. (+2/+1) lies 3.54 eV above the valence-band top and 4.16 eV below the conduction-band bottom. (+1/0) lies 4.10 eV above the valence-band top and 3.60 eV below the conduction-band bottom. (0/−1) lies 6.27 eV above the valence-band top and 1.44 eV below the conduction-band bottom. (−1/−2) lies 6.72 eV above the valence-band top and 0.99 eV below the conduction-band bottom.", "Counting from the valence-band top, the study from r²SCAN's energies, in the same gap, has (+4/+3) at 1.73 eV; (+3/+2) at 1.93 eV; (+2/+1) at 3.42 eV; (+1/0) at 4.19 eV; (0/−1) at 6.15 eV; (−1/−2) at 6.80 eV.", "At a charge of +2, it has 3 O at 1.83 to 1.93 Å. At a charge of +1, with one unpaired electron and 48% of the atoms' spin on one Si, it has 2 O at 1.60 to 1.87 Å, and 2 O atoms have moved 0.8 to 1.0 Å off their sites. At a charge of +3, with one unpaired electron and 53% of the atoms' spin on one Si, it has 5 O at 1.77 to 2.16 Å. At a charge of 0, it has 2 O at 1.64 to 1.91 Å, and 2 O atoms have moved 0.9 to 1.0 Å off their sites. At a charge of +4, it has 5 O at 1.69 to 1.83 Å, and 2 O atoms have moved 0.7 to 0.8 Å towards it.", "The charge +3 is stable by only 0.01 eV, which is within this method's error, so it may not be stable at all. HSE06 often makes so wide a gap too narrow, by a few tenths of an eV or, in the widest, by over 2 eV, so levels may lie further from one edge or both than is given, and one just inside the true gap may be missed.", "The remaining notes are on the crystal's structure and ground state.", "The crystal lies 14 meV per atom above another structure of this formula, a measured one (COD 9005017) in space group P3_221."], "on_the_method": {"known_error": "This sort of defect wasn't checked systematically, but donors' levels deeper than 0.1 eV were 0.3 eV from measured ones on average, and anion vacancies' 0.5 eV."}}, "run_times": {"this_property": ["Our DFT code, r²SCAN single point (24 atoms, 40 k-points): 9 s on 4 vCPUs (Intel Xeon Platinum 8488C).", "Our DFT code, HSE06 single point with band energies (24 atoms, 3×3×3 k-mesh, bands at 1 k-point): 50 s on 16 vCPUs (Intel Xeon).", "Our DFT code, r²SCAN single point with band energies (24 atoms, 4×4×4 k-mesh, bands at 4 k-points): 15 s on 4 vCPUs (Intel Xeon 6975P-C).", "Our DFT code, r²SCAN DFPT Γ-point phonons, permittivity and Born charges with their ground state (24 atoms, 40 k-points, further k-points of its own for the field's response): 2.4 min on 4 vCPUs (Intel Xeon 6975P-C).", "pydefect, finite-size charge corrections, 36 runs: 2 to 5 s each on 4 vCPUs, summing to 84 s.", "Its runs, timed or not, include those on the perfect crystal, and the semilocal search for the defect's structures."]}}